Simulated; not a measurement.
{"formula": "Ta4Mn2N", "space_group": "Fd-3m", "property": "altermagnetism and spin splitting", "method": {"name": "r²SCAN", "program": "The DFT code and BoltzTraP2 26.3.1", "known_error": "Its classing of a given order agreed with a second analysis for all 137 antiferromagnets in our tests, and r²SCAN overstated the largest splitting by 40% in the one metal that we set against photoemission (Yang et al., arXiv:2405.12575)."}, "notes": ["The remaining notes are on the crystal's structure and ground state.", "r²SCAN can give a metal moments that are too large, or that the real one lacks, and can choose the wrong order."], "caution": "The crystal's structure or ground state is in some doubt; see the notes after the results.", "structure": {"origin_choice": 2, "cell": {"a": 11.674}, "sites": [["Ta", "16c", 0, 0, 0], ["Ta", "48f", 0.4372, 0.125, 0.125], ["Mn", "32e", 0.2084, 0.2084, 0.2084], ["N", "16d", 0.5, 0.5, 0.5]], "relaxed_in": "r²SCAN", "starting_structure": "a guess, made by putting other elements into another crystal's structure, and relaxing or resizing it with learned potentials"}, "values": {"is_altermagnet": true, "largest_spin_moment_within_a_sphere_μB": 2.39, "wave_type": "d", "mean_splitting_in_the_top_1_eV_of_filled_states_eV": 0.048, "mean_splitting_in_the_bottom_1_eV_of_empty_states_eV": 0.034, "largest_splitting_in_those_filled_states_eV": 0.265, "largest_spin_polarisation_of_a_current_percent": 25, "is_clearly_below_other_sorts_of_order": null, "best_other_order_less_best_altermagnet_meV_per_magnetic_atom": 6.7}, "ground_state": {"method": "r²SCAN", "program": "dft", "energy_above_hull_meV_per_atom": 15, "magnetic_order": "antiferromagnetic"}, "notes_on_the_results": {"notes": ["In the calculated order, spins are opposed in 2/3 of the Mn–Mn pairs at 2.75 Å. The real crystal's pattern can be another.", "It is an altermagnet, of d-wave type. No translation or inversion takes one spin's atoms to the other's, but a fourfold screw rotation does. So the two spins' bands are split, with a sign that changes across two surfaces through Γ. Of the orders that were searched, the best that isn't an altermagnet lies 6.7 meV per Mn higher. An order that alternates from cell to cell is no altermagnet. For each of the 3 distinct ways to double the cell, the one that is most like this order was also run, with no atom moved from this order's own relaxed structure. The lowest of those, which alternates across the (100) planes, lies 17 meV per Mn higher. The energy that is given for the best other order counts the lowest of the doubled cells too.", "The splittings leave out spin–orbit coupling, and are between each band and the same band of the other spin at its k-point. A mean splitting is over a mesh of 251 k-points that is skewed to keep off the planes where symmetry allows no splitting. The largest splitting found in the top 1 eV of the filled states is 0.27 eV, between −0.64 and −0.38 eV from the Fermi level, at a point near k = (0.5, 0.25, 0.25). Bands are paired in order of energy, which understates a splitting where they cross. By BoltzTraP2, at 300 K and with one relaxation time for both spins, a current is polarised by up to 25%, one way along [0 1 1] and the other way along [0 1 −1]. Here k is in the reciprocal axes of the conventional cell.", "The remaining notes are on the crystal's structure and ground state.", "In its magnetic order, a distortion strains the crystal by up to 0.4%, which is averaged out in the structure that is given."]}, "run_times": {"this_property": ["r²SCAN single point with band energies (28 atoms, 6×6×6 k-mesh, bands at 125 k-points, spin-polarised): 69 s on 16 vCPUs (AMD EPYC).", "BoltzTraP2, band interpolation and Boltzmann transport for one spin (28 atoms, 18 bands, 95 irreducible k-points): 3 s on 16 vCPUs (AMD EPYC).", "r²SCAN single point, 4 runs (spin-polarised): from 20 s (28 atoms, 128 k-points) to 2.2 min (56 atoms, 64 k-points) on 16 vCPUs, summing to 5.8 min.", "Together these used 1.9 vCPU-hours."]}}